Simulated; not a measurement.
{"formula": "Ba2WO3F4", "space_group": "Cc", "property": "point defect", "of": {"defect": "interstitial H"}, "method": {"name": "r²SCAN supercell at one k-point, searched from several starting structures in PBEsol, corrected for its size, and set against HSE06's band edges", "program": "VASP 6.6.1, with our DFT code for the band edges and the permittivity, and pydefect 0.10.1 for the correction", "known_error": "Hydrogen's levels were 0.07 eV from measured ones on average in eight semiconductors, though in wide gaps it came out deep where a shallow state is also seen; formation energies were 0.5 eV off for Schottky and Frenkel pairs, nearly all in halides, and a like calculation of neutral oxygen vacancies was 0.8 eV off."}, "notes": ["Charges from +1 to −1 were calculated, in a supercell of 80 atoms whose images lie 11.5 Å apart. There, at one mean-value k-point, away from Γ, VASP relaxed twelve defect structures with PBEsol, and then, with r²SCAN, the best at each charge that the defect held. A relaxation stops, often at its first step in the second functional, once it is predicted to gain under 4 meV more in the first or 8 meV in the second, and that gain is counted. One that runs out of steps may have up to 50 meV left. The size correction (after Kumagai and Oba) uses a static permittivity of 10.4 to 19.5 by axis.", "Only its likeliest places were calculated, so a lower one may have been missed. Only the nearest neighbours are listed, so longer bonds may be left out. In such a compound of W, HSE06's gap may be too wide as well as too narrow, and the levels' depths err with it. The edges' error also passes into the formation energies of charged states, and of those with a shallow or localised carrier.", "The remaining notes are on the crystal's structure and ground state.", "In a wide-gap oxide of Ti, V, Nb, Ta, Mo or W, the gap in r²SCAN is typically 0 to 15% below the measured edge of absorption, by our tests.", "With spin–orbit coupling a gap in r²SCAN is usually too narrow, so it needn't be nearer the real one than the gap without."], "structure": {"cell": {"a": 11.481, "b": 9.438, "c": 7.186, "beta": 126.06}, "sites": [["Ba", "4a", 0, 0.1181, 0], ["Ba", "4a", 0.2076, 0.3246, 0.6716], ["W", "4a", 0.3827, 0.031, 0.5483], ["O", "4a", 0.0583, 0.4077, 0.1783], ["O", "4a", 0.2833, 0.1835, 0.3929], ["O", "4a", 0.3674, 0.0607, 0.7919], ["F", "4a", 0.0022, 0.1507, 0.3785], ["F", "4a", 0.1886, 0.0834, 0.893], ["F", "4a", 0.32, 0.4628, 0.0567], ["F", "4a", 0.4619, 0.1664, 0.1905]], "relaxed_in": "r²SCAN", "starting_structure": "a calculated one from the Materials Project"}, "values": {"host_band_gap_eV": 5.29, "stable_charges": [1, 0], "transition_levels": [{"charges": "+1/0", "above_valence_band_eV": 4.17, "below_conduction_band_eV": 1.12}], "formation_energy_with_fermi_level_at_valence_band_top_eV": {"+1": -2.84, "0": 1.33, "-1": 7.03}, "formation_energy_with_fermi_level_in_mid_gap_eV": -0.19, "growth_for_these_energies": {"favours_the_defect": "most", "chemical_potentials_from_elements_at_0_K_eV": {"H": -0.71}, "in_equilibrium_with": ["H₂ gas at 1000 K and 1 bar"]}, "unpaired_electrons": {"+1": 0, "0": 1}, "capture_of_a_carrier": {"charge_before": 0, "captures": "hole", "zero_phonon_line_eV": 4.17, "relaxation_energy_eV": 1.17, "mean_phonon_energy_meV": 89, "huang_rhys_factor": 13.2, "classical_barrier_to_nonradiative_capture_eV": 1.93, "emission_peak_if_radiative_eV": 3.01, "emission_width_at_300_K_eV": 0.78}}, "ground_state": {"method": "r²SCAN", "program": "our DFT code", "energy_above_hull_meV_per_atom": 0, "magnetic_order": "none"}, "notes_on_the_results": {"notes": ["Aligned by the mean electrostatic potential, HSE06's valence-band top lies 0.73 eV below r²SCAN's, and its conduction-band bottom 0.43 eV above r²SCAN's, whose gap is 4.13 eV with the supercell's settings. These values leave out spin–orbit coupling, which narrows the ground state's gap by 0.11 eV. Unless it is said below, a deep level stays put while those edges move, so its depth changes by that edge's shift.", "No negative state was found to be stable in the gap (though the crossing (0/−1) lies only 0.40 eV inside the conduction band).", "At a charge of +1, it has 1 F at 1.16 Å and 1 O at 1.18 Å, and one F atom has moved 1.2 Å towards it. At a charge of 0, with one unpaired electron and 70% of the atoms' spin on one W, it has 1 O at 1.02 Å, and one F atom has moved 1.1 Å towards it.", "At a charge of −1 it or the atoms near it can rearrange, but the best such structure that was found misses being stable by 0.40 eV where it comes nearest: it has 1 W at 1.72 Å, 1 O at 1.99 Å and 1 F at 2.02 Å.", "At a charge of 0 the defect can capture a hole from the valence-band top, which frees 4.17 eV. The atoms then move, by 3.0 amu^½ Å in mass-weighted distance, and give 1.17 eV to phonons, so the emission peaks at 3.01 eV. Of that relaxation, 0.43 eV is the correction for the cell's size, mostly for the ions' polarisation beyond it. The motion and its forces are only those within the cell. By the forces that set off that motion, the phonons' mean energy is 89 meV, and so the Huang–Rhys factor is 13. That makes the band 0.76 eV wide at half its height in the cold, and 0.78 eV at 300 K. The two states' parabolas cross 1.9 eV up, which is the classical barrier to capture without light. Any error in HSE06's gap passes into these energies. Stiff modes rule the phonons' mean energy, so the Huang–Rhys factor is a lower bound. The hole is taken from its band's edge, though by this method it first traps itself in this crystal, by 1.47 eV, which would lower the zero-phonon line by as much. In our tests in GaN, this method's emission peaks were 0.15 to 0.9 eV too low.", "H₂ is taken as no richer than at 1000 K and 1 bar, and all else is at 0 K. Steam and hydrogen's other gaseous compounds are counted only as solids at 0 K, so in a crystal that hydrogen reduces easily the true formation energy is higher. With the Fermi level less than 2.84 eV above the valence-band top its energy is below zero, so it would form until it had pushed the Fermi level back."]}, "run_times": {"this_property": ["Our DFT code, r²SCAN single point (20 atoms, 32 k-points): 19 s on 4 vCPUs (Intel Xeon).", "Our DFT code, HSE06 single point with band energies (20 atoms, 18 k-points, bands at 2 k-points): 53 s on 16 vCPUs (AMD EPYC).", "Our DFT code, r²SCAN single point with band energies (20 atoms, 60 k-points, bands at 4 k-points): 28 s on 4 vCPUs (Intel Xeon).", "Our DFT code, r²SCAN DFPT Γ-point phonons, permittivity and Born charges with their ground state (20 atoms, 32 k-points, further k-points of its own for the field's response): 57 s on 16 vCPUs (AMD EPYC).", "pydefect, finite-size charge corrections, 14 runs: 1 to 3 s each on 4 vCPUs (AMD EPYC), summing to 31 s.", "Its runs, timed or not, include those on the perfect crystal, and any on an element, but not those behind its hull of competing phases."]}}